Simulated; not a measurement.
{"formula": "Pt2GaBi", "space_group": "P2_1/m", "property": "plasma frequency and Fermi velocity", "method": {"name": "r²SCAN", "program": "The DFT code and BoltzTraP2 26.3.1", "known_error": "In our tests on 28 metals, its plasma frequencies missed the measured ones by 13% in the median and were mostly too high, most of all in the magnets Fe and FeSn, at 1.7 and 2.6 times the measured."}, "notes": ["BoltzTraP2 interpolated the bands from 2820 irreducible k-points. The sums over the Fermi surface are at 300 K, without spin–orbit coupling. The plasma frequency is Drude's, unscreened. All electrons are taken to have one mean free path λ, which isn't calculated. Correlations that make electrons heavier are left out."], "values": {"plasma_frequency_eV": 5.39, "rms_fermi_velocity_1e5_m_per_s": 7.17, "resistivity_times_mean_free_path_1e-16_ohm_m2": 13.1, "lowest_plasma_frequency_eV": 4.44, "highest_plasma_frequency_eV": 6.19, "resistivity_times_mean_free_path_along_best_axis_1e-16_ohm_m2": 10.4, "resistivity_times_mean_free_path_along_worst_axis_1e-16_ohm_m2": 19.5}, "structure": {"cell": {"a": 4.124, "b": 5.561, "c": 6.836, "beta": 96.61}, "sites": [["Pt", "4f", 0.2061, 0.0039, 0.2028], ["Ga", "2e", 0.6799, 0.25, 0.0916], ["Bi", "2e", 0.2599, 0.25, 0.587]], "relaxed_in": "r²SCAN", "starting_structure": "a calculated one from the Alexandria database"}, "ground_state": {"method": "r²SCAN", "program": "dft", "energy_above_hull_meV_per_atom": 30, "magnetic_order": "none"}, "notes_on_the_results": {"notes": ["The plasma frequency is 6.19 eV at 24° from a, 5.41 at 2° from [101] and 4.44 along b, with a root mean square of 5.39. On their own k-mesh, these sums have 0.42 states per eV and atom at the Fermi level.", "The resistivity times λ is 10.4 × 10⁻¹⁶ Ω m² at 8° from a, 12.3 at 8° from the normal to the ab plane and 19.5 along b, with a harmonic mean of 13.1."]}, "run_times": {"this_property": ["r²SCAN single point with band energies, 8 runs (8 atoms, 300 k-points): from 11 s (bands at 136 k-points) to 29 s (bands at 1,410 k-points) on 16 vCPUs (AMD EPYC), summing to 2.2 min.", "BoltzTraP2, band interpolation and Boltzmann transport, 4 runs (8 atoms, 6 bands): from 13 s (136 irreducible k-points) to 64 s (2,820 irreducible k-points) on 4 vCPUs (AMD EPYC), summing to 1.8 min.", "Together these used 43 vCPU-minutes."]}}